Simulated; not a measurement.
{"formula": "Bi3O2(AsO4)2", "space_group": "P-1", "property": "electric field gradients and quadrupole couplings", "method": {"name": "r²SCAN", "program": "dft", "known_error": "In our tests on 74 crystals, none a known magnet or with a U, 83 quadrupole couplings lay typically 10% from the measured ones, but small ones can be far off, and in four salts with nearly degenerate d orbitals Fe's Mössbauer splittings were mostly 1.6 to 3 times too large."}, "notes": ["The gradients are for atoms at rest. Vzz is the tensor's principal value of largest size. A coupling is the size of eQVzz/h, for the isotope's tabulated quadrupole moment Q (Stone, IAEA, INDC(NDS)-0833, 2021, and for Bi arXiv:2503.19488). A site's number counts its element's sites in the structure's order. The gradients are calculated with harder PAW data than usual, which can change the gradients at elements other than Bi by about a tenth.", "Spin–orbit coupling is left out, which can move the gradients at and beside Bi. In our tests it moved some heavy elements' by next to nothing, and Bi's in Bi₂Se₃ by over half.", "The gradients are those of the magnetic state, whose order, uneven filling of the orbitals or slight distortion can give a site a gradient or an asymmetry that the structure's symmetry forbids. Where it makes a site's atoms differ, the largest is given. An NQR line leaves out the hyperfine field of that order, which would split it.", "The remaining notes are on the crystal's structure and ground state.", "r²SCAN can choose the wrong magnetic order, or give one to a crystal that really has none."], "caution": "Some of these results are doubtful; see the notes after them.", "values": {"sites": {"Bi1": {"Vzz_1e21_V_per_m2": -32.9, "asymmetry": 0.71, "Vzz_axis": "at 31° to its shortest bond (to O)", "isotope": "209Bi", "quadrupole_coupling_size_MHz": 336, "highest_NQR_line_MHz": 53.7}, "Bi2": {"Vzz_1e21_V_per_m2": -47.1, "asymmetry": 0.38, "Vzz_axis": "at 27° to its shortest bond (to O)", "isotope": "209Bi", "quadrupole_coupling_size_MHz": 480, "highest_NQR_line_MHz": 79.1}, "Bi3": {"Vzz_1e21_V_per_m2": -22.3, "asymmetry": 0.3, "Vzz_axis": "at 28° to its shortest bond (to O)", "isotope": "209Bi", "quadrupole_coupling_size_MHz": 228, "highest_NQR_line_MHz": 37.6}, "As1": {"Vzz_1e21_V_per_m2": 3.48, "asymmetry": 0.87, "isotope": "75As", "quadrupole_coupling_size_MHz": 26.2, "highest_NQR_line_MHz": 14.7}, "As2": {"Vzz_1e21_V_per_m2": -4.6, "asymmetry": 0.66, "isotope": "75As", "quadrupole_coupling_size_MHz": 34.6, "highest_NQR_line_MHz": 18.5}, "O1": {"Vzz_1e21_V_per_m2": 12.3, "asymmetry": 0.61, "isotope": "17O", "quadrupole_coupling_size_MHz": 7.61, "highest_NQR_line_MHz": 2.15}, "O2": {"Vzz_1e21_V_per_m2": -7.88, "asymmetry": 0.81, "isotope": "17O", "quadrupole_coupling_size_MHz": 4.88, "highest_NQR_line_MHz": 1.33}, "O3": {"Vzz_1e21_V_per_m2": 11.3, "asymmetry": 0.68, "isotope": "17O", "quadrupole_coupling_size_MHz": 7.02, "highest_NQR_line_MHz": 1.96}, "O4": {"Vzz_1e21_V_per_m2": 13.0, "asymmetry": 0.32, "isotope": "17O", "quadrupole_coupling_size_MHz": 8.06, "highest_NQR_line_MHz": 2.37}, "O5": {"Vzz_1e21_V_per_m2": -11.4, "asymmetry": 0.84, "isotope": "17O", "quadrupole_coupling_size_MHz": 7.05, "highest_NQR_line_MHz": 1.92}, "O6": {"Vzz_1e21_V_per_m2": 13.0, "asymmetry": 0.62, "isotope": "17O", "quadrupole_coupling_size_MHz": 8.05, "highest_NQR_line_MHz": 2.27}, "O7": {"Vzz_1e21_V_per_m2": 11.6, "asymmetry": 0.43, "isotope": "17O", "quadrupole_coupling_size_MHz": 7.19, "highest_NQR_line_MHz": 2.09}, "O8": {"Vzz_1e21_V_per_m2": 11.7, "asymmetry": 0.62, "isotope": "17O", "quadrupole_coupling_size_MHz": 7.22, "highest_NQR_line_MHz": 2.03}, "O9": {"Vzz_1e21_V_per_m2": 12.5, "asymmetry": 0.57, "isotope": "17O", "quadrupole_coupling_size_MHz": 7.76, "highest_NQR_line_MHz": 2.2}, "O10": {"Vzz_1e21_V_per_m2": 12.2, "asymmetry": 0.59, "isotope": "17O", "quadrupole_coupling_size_MHz": 7.54, "highest_NQR_line_MHz": 2.13}}}, "structure": {"cell": {"a": 6.956, "b": 7.224, "c": 9.451, "alpha": 111.63, "beta": 106.48, "gamma": 90.97}, "sites": [["Bi", "2i", 0.1997, 0.333, 0.4008], ["Bi", "2i", 0.2274, 0.1131, 0.9847], ["Bi", "2i", 0.2722, 0.7292, 0.1932], ["As", "2i", 0.237, 0.4647, 0.7938], ["As", "2i", 0.3111, 0.8663, 0.5999], ["O", "2i", 0.0601, 0.4785, 0.6328], ["O", "2i", 0.0977, 0.9432, 0.1076], ["O", "2i", 0.1155, 0.3435, 0.873], ["O", "2i", 0.1223, 0.8939, 0.6803], ["O", "2i", 0.2147, 0.385, 0.1884], ["O", "2i", 0.2626, 0.9273, 0.4372], ["O", "2i", 0.3546, 0.6827, 0.9477], ["O", "2i", 0.3819, 0.6335, 0.5418], ["O", "2i", 0.3963, 0.33, 0.7056], ["O", "2i", 0.4786, 0.0041, 0.2458]], "relaxed_in": "r²SCAN", "starting_structure": "a calculated one from the Alexandria database"}, "ground_state": {"method": "r²SCAN", "program": "dft", "energy_above_hull_meV_per_atom": 59, "magnetic_order": "antiferromagnetic"}, "notes_on_the_results": {"notes": ["By Löwdin's projections, Bi1's p orbital along the axis of Vzz holds 0.55 electrons, and the two across it 0.48 each on average; Bi2's p orbital along the axis of Vzz holds 0.63 electrons, and the two across it 0.49 each on average; Bi3's p orbital along the axis of Vzz holds 0.55 electrons, and the two across it 0.49 each on average. These counts move charge from anions to cations, so they compare only between sites with like neighbours, and to about 0.03 electron. In our tests an imbalance of under 0.2 electron followed the gradient poorly.", "Where the asymmetry is near 1, Vzz's sign and axis say little.", "The remaining notes are on the crystal's structure and ground state.", "The ground state's band edges weren't searched for again with spin–orbit coupling, so its gap with that may be too wide.", "In r²SCAN, a gap as narrow as this crystal's is often half the real one, or less.", "By the formula's charges, its Bi has a partly filled s shell, so in the real crystal those ions may split into two valences, and have no moments. In our tests the lowest forms of BaBiO₃, SrBiO₃ and BiO₂ had two Bi sites and no moments."]}, "run_times": {"this_property": ["r²SCAN single point with electric field gradients (60 atoms, 60 k-points, spin-polarised, 800 eV cutoff): 3.8 min on 32 vCPUs (Intel Xeon).", "r²SCAN single point (60 atoms, 60 k-points, spin-polarised): 6.8 min on 16 vCPUs (Intel Xeon).", "Together these used 3.9 vCPU-hours."]}}